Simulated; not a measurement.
{"formula": "WCr4Pt", "space_group": "F-43m", "property": "Bader charges", "method": {"name": "r²SCAN, with Bader's analysis of the density", "program": "our DFT code", "known_error": "In our tests on over 100 crystals, our DFT code's and VASP's mean charges of an element differed by 0.01 e in the median, and by about 0.3 e at most, in perchlorates, where our DFT code's match a calculation with all the electrons."}, "notes": ["A Bader charge is not an oxidation state: in a salt it's usually smaller, and in an alloy it also counts how the atoms share the space.", "Our own script averages the atoms' charges, and gives any maximum of the density on a bond between two like atoms of a non-metal or metalloid to those atoms.", "Electrons between the atoms, as in an electride, count as an atom's unless the density has a maximum there.", "The values leave out spin–orbit coupling."], "caution": "The crystal's structure or ground state is in some doubt; see the notes after the results.", "values": {"mean_charges_e": {"W": 0.16, "Cr": 0.28, "Pt": -1.28}, "mean_basin_volumes_Å3": {"W": 16.1, "Cr": 10.3, "Pt": 18.9}}, "structure": {"cell": {"a": 6.73}, "sites": [["W", "4a", 0, 0, 0], ["Cr", "16e", 0.6263, 0.6263, 0.6263], ["Pt", "4c", 0.25, 0.25, 0.25]], "relaxed_in": "r²SCAN", "starting_structure": "a calculated one from the Alexandria database"}, "ground_state": {"method": "r²SCAN", "program": "our DFT code", "energy_above_hull_meV_per_atom": 332, "magnetic_order": "antiferromagnetic", "kind_of_order_is_decided_in_this_method": false}, "notes_on_the_results": {"notes": ["The remaining notes are on the crystal's structure and ground state.", "The magnetic order is undecided, since the lowest states are too close to rank with confidence. DFT often gives a metal weak moments that the real one lacks, so this one's may not be real.", "In its magnetic order, a distortion strains the crystal by up to 0.6%, which is averaged out in the structure that is given."]}, "run_times": {"this_property": ["Our DFT code, r²SCAN single point with Bader charges (6 atoms, 1,152 k-points, spin-polarised): 3.1 min on 4 vCPUs (Intel Xeon)."]}}